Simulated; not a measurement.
{"formula": "KNaNbBr6", "space_group": "P-31c", "property": "a calculation that gave no result", "of": {"calculation": "magnetocrystalline anisotropy", "settings": {"functional": "r2SCAN", "self-consistent": false}}, "method": {"name": "magnetocrystalline anisotropy, for the crystal as relaxed in r²SCAN+rVV10", "program": "dft"}, "notes": ["The remaining notes are on the crystal's structure and ground state.", "Without a U, the gap in r²SCAN+rVV10 of a compound with moments on an open d shell can be several times too narrow.", "r²SCAN+rVV10 can choose the wrong magnetic order, or give one to a crystal that really has none."], "caution": "The crystal's structure or ground state is in some doubt; see the notes after the results.", "structure": {"cell": {"a": 7.221, "c": 13.185}, "sites": [["K", "2b", 0, 0, 0], ["Na", "2c", "1/3", "2/3", 0.25], ["Nb", "2d", "2/3", "1/3", 0.25], ["Br", "12i", 0.0347, 0.3856, 0.6353]], "relaxed_in": "r²SCAN+rVV10", "starting_structure": "a calculated one from the Alexandria database"}, "ground_state": {"method": "r²SCAN+rVV10", "program": "dft", "energy_above_hull_meV_per_atom": 52, "magnetic_order": "ferromagnetic", "kind_of_order_is_decided_in_this_method": false}, "notes_on_the_results": {"notes": ["The anisotropy is not settled, since second variation couldn't be solved, and self-consistent runs alone aren't made for an order of so low a symmetry. The finest k-mesh has 30 points, with a smearing of 0.05 eV.", "The remaining notes are on the crystal's structure and ground state.", "The magnetic order is undecided, since the lowest states are too close to rank with confidence.", "A distortion to a lower symmetry strains the crystal by up to 0.4% and shifts atoms by up to 0.03 Å, which is averaged out in the structure that is given."]}, "run_times": {"this_calculation": ["r²SCAN single point with force-theorem magnetic anisotropy, stopped by an error (18 atoms, 30 k-points, spin-polarised): 1.8 min on 16 vCPUs (Intel Xeon).", "r²SCAN single point (18 atoms, 30 k-points, spin-polarised): 29 s on 16 vCPUs (Intel Xeon).", "pymatgen, Ewald sums of magnetic dipoles: 1 s on 4 vCPUs (Intel Xeon).", "Together these used 37 vCPU-minutes."]}}